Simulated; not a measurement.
{"formula": "C9H19ClN2O2S2Si", "space_group": "Pc", "property": "Bader charges", "method": {"name": "r²SCAN+rVV10, with Bader's analysis of the density", "program": "our DFT code", "known_error": "In our tests on over 100 crystals, our DFT code's and VASP's mean charges of an element differed by 0.01 e in the median, and by about 0.3 e at most, in perchlorates, where our DFT code's match a calculation with all the electrons."}, "notes": ["Sites are numbered by element in the order of the structure's list, and are given only where an element's atoms differ by 0.05 e or more.", "A Bader charge is not an oxidation state: in a salt it's usually smaller, and in an alloy it also counts how the atoms share the space.", "Our own script averages the atoms' charges, and gives any maximum of the density on a bond between two like atoms of a non-metal or metalloid to those atoms.", "The remaining notes are on the crystal's structure and ground state.", "In a crystal of molecules, the gap in r²SCAN+rVV10 was typically 35 to 45% narrower than by G₀W₀ in our tests."], "values": {"mean_charges_e": {"N": -1.3, "H": 0.08, "Si": 2.96, "C": 0.33, "O": -1.36, "S": -0.65, "Cl": -0.79}, "charges_of_unlike_sites_e": {"H1": 0.06, "H2": 0.11, "H3": 0.07, "H4": 0.06, "H5": 0.06, "H6": 0.08, "H7": 0.1, "H8": 0.05, "H9": 0.02, "H10": 0.05, "H11": 0.04, "H12": 0.11, "H13": 0.1, "H14": 0.11, "H15": 0.14, "H16": 0.08, "H17": 0.07, "H18": 0.07, "H19": 0.08, "C1": 0.3, "C2": 0.28, "C3": 0.28, "C4": 1.45, "C5": -0.8, "C6": -0.13, "C7": -0.14, "C8": 1.45, "C9": 0.29}, "mean_basin_volumes_Å3": {"N": 10.7, "H": 6.1, "Si": 4.2, "C": 8.8, "O": 14.8, "S": 31.7, "Cl": 34.3}}, "structure": {"cell": {"a": 7.861, "b": 9.21, "c": 12.449, "beta": 127.83}, "sites": [["N", "2a", 0.0071, 0.1456, 0.0055], ["N", "2a", 0.1886, 0.2661, 0.3068], ["H", "2a", 0.0119, 0.4355, 0.3101], ["H", "2a", 0.049, 0.0861, 0.3253], ["H", "2a", 0.0991, 0.1853, 0.8823], ["H", "2a", 0.2036, 0.0241, 0.6318], ["H", "2a", 0.1984, 0.3123, 0.0151], ["H", "2a", 0.2876, 0.1506, 0.4831], ["H", "2a", 0.3131, 0.1348, 0.0538], ["H", "2a", 0.3067, 0.0526, 0.3691], ["H", "2a", 0.3042, 0.4211, 0.5564], ["H", "2a", 0.5215, 0.4675, 0.1002], ["H", "2a", 0.5577, 0.3416, 0.6227], ["H", "2a", 0.5571, 0.1657, 0.3219], ["H", "2a", 0.586, 0.0608, 0.8654], ["H", "2a", 0.6032, 0.1894, 0.4802], ["H", "2a", 0.6847, 0.1177, 0.0306], ["H", "2a", 0.8629, 0.2769, 0.2198], ["H", "2a", 0.9575, 0.0795, 0.4762], ["H", "2a", 0.9582, 0.0087, 0.6096], ["H", "2a", 0.9463, 0.4014, 0.1491], ["Si", "2a", 0.5578, 0.4477, 0.8035], ["C", "2a", 0.0322, 0.0004, 0.559], ["C", "2a", 0.1652, 0.1977, 0.9887], ["C", "2a", 0.2098, 0.1309, 0.3756], ["C", "2a", 0.3497, 0.3206, 0.3142], ["C", "2a", 0.4788, 0.435, 0.6291], ["C", "2a", 0.5631, 0.2456, 0.39], ["C", "2a", 0.6395, 0.155, 0.9325], ["C", "2a", 0.824, 0.2162, 0.9424], ["C", "2a", 0.9894, 0.35, 0.2415], ["O", "2a", 0.3238, 0.4399, 0.2533], ["O", "2a", 0.8038, 0.3381, 0.8864], ["S", "2a", 0.4252, 0.2866, 0.8594], ["S", "2a", 0.7689, 0.3792, 0.4392], ["Cl", "2a", 0.6688, 0.0057, 0.6946]], "relaxed_in": "r²SCAN+rVV10", "starting_structure": "a measured one from the Crystallography Open Database"}, "ground_state": {"method": "r²SCAN+rVV10", "program": "our DFT code", "energy_above_hull_meV_per_atom": 190, "magnetic_order": "none"}, "notes_on_the_results": {"notes": ["The basins leave out 2% of the cell, where the density is under 0.001 electrons per bohr³."]}, "run_times": {"this_property": ["Our DFT code, r²SCAN+rVV10 single point with Bader charges (72 atoms, 54 k-points): 56 s on 16 vCPUs (AMD EPYC)."]}}